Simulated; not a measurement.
{"formula": "CoF3", "space_group": "I4/mcm", "property": "relaxed structure and formation energy", "method": {"name": "r²SCAN+U (U = 2.3 eV on Co)", "program": "dft", "known_error": "On oxides and halides with a U in our tests, it missed measured formation enthalpies by 0.03 eV per atom and volumes by 1% on average. Its competing phases and elements may have used one too. Put on one zero, their energies agreed within 0.13 meV per atom in nine of ten, but about one magnetic run in fifty ended in another state."}, "notes": ["A learned potential took the relaxation's first steps, and DFT finished it. No distortion of lower symmetry was looked for, except any that an order of spins or orbitals brings, so the crystal may be unstable against one.", "The hull is built from a list of measured and predicted phases of these elements, in the same method. Most of those were relaxed by a learned potential and then loosely by DFT, which in a few left the potential's cell as it was.", "The energies of the metals with a U, and of O₂, F₂ and Cl₂, each have a shift that is fitted to measured formation enthalpies.", "In our tests on fluorides of Cr and Co, the method favoured the metal's higher valence by about 0.2 eV per metal atom, which bears on the energy above the hull.", "A label such as F1 counts that element's sites, in the structure's order.", "The formation energy is relative to Co's fitted energy and F₂'s fitted energy.", "Its gap is called direct or indirect in the zone of the magnetic cell, which is twice as large as the crystal's primitive cell and folds its bands.", "In our tests on five chlorides and bromides, the gap in r²SCAN with a U was up to 1.5 eV too narrow. We have tested no fluoride, whose gap may be several eV too narrow.", "r²SCAN+U can choose the wrong magnetic order, or give one to a crystal that really has none."], "caution": "Some of these results are doubtful; see the notes after them.", "structure": {"cell": {"a": 5.371, "c": 15.316}, "sites": [["Co", "8g", 0, 0.5, 0.125], ["F", "4b", 0, 0.5, 0.25], ["F", "4d", 0, 0.5, 0], ["F", "16l", 0.2424, 0.7424, 0.125]], "relaxed_in": "r²SCAN+U (U = 2.3 eV on Co)", "before_relaxation": {"source": "a calculated one from the Materials Project", "space_group": "I4/mcm", "cell": {"a": 5.423, "c": 15.416}, "sites": [["Co", "8g", 0, 0.5, 0.1248], ["F", "4b", 0, 0.5, 0.25], ["F", "4d", 0, 0.5, 0], ["F", "16l", 0.2421, 0.7421, 0.1246]]}}, "values": {"formation_energy_eV_per_atom": -2.113, "energy_above_hull_meV_per_atom": 18, "band_gap_eV": 2.53, "gap_is_direct": true, "least_direct_gap_eV": 2.53, "density_g_per_cm3": 3.49, "volume_Å3_per_atom": 13.81, "magnetic_order": "antiferromagnetic", "kind_of_order_is_decided_in_this_method": true, "net_moment_μB_per_formula_unit": 0.0, "dimensions_of_bonding": 3, "is_polar": false, "nearest_neighbours_Å": {"Co–F": 1.84}, "neighbours": {"Co": "6 F (2 at 1.84, 2 at 1.91 and 2 at 1.96 Å) [CoF₆ octahedron]", "F1": "2 Co at 1.91 Å (180° apart)", "F2": "2 Co at 1.91 Å (180° apart)", "F3": "2 Co at 1.84 and 1.96 Å (180° apart)"}, "shortest_distances_of_other_pairs_Å": {"Co–Co": 3.8}, "lowest_mixture_of_other_formulas": [{"formula": "Co2F7", "space_group": "C2/c", "share_of_atoms": 0.75, "formation_energy_eV_per_atom": -1.88, "structure_is_from": "our own calculations"}, {"formula": "CoF2", "space_group": "P4_2/mnm", "share_of_atoms": 0.25, "formation_energy_eV_per_atom": -2.363, "structure_is_from": "the Materials Project"}], "energy_above_that_mixture_meV_per_atom": -112}, "measured": ["Measured on CoF3 (hexagonal, R-3c): density 3.88 g/cm³.", "Measured on CoF3 (phase not stated): density 3.88 g/cm³ (hexagonal crystals).", "Measured on CoF3 (R-3c): formation enthalpy -187 kcal/mol (single crystal, 298 K).", "Measured on CoF3 (R-3c): formation enthalpy -185 kcal/mol (298 K).", "Measured on CoF3 (R-3c): formation enthalpy -185 kcal/mol, or -2.01 eV/atom (298 K).", "Measured on CoF3 (R-3c): volume 12.09 Å³/atom (diffraction)."], "notes_on_the_results": {"notes": ["Through its 6 F, Co shares corners with 6 Co (Co–F–Co 180°).", "The crystal lies 18 meV per atom above another structure of this formula, in space group C2/c. That structure has a formation energy of −2.131 eV per atom and 11.9 Å³ per atom, and is listed with 8 atoms in its primitive cell. On its own mesh of k-points, that structure's gap is 2.4 eV in r²SCAN+U (a full calculation may find another magnetic order, and a gap that differs by about 1 eV).", "Occupations of the d shells' natural orbitals, out of 1 for each spin, with U = 2.3 eV on Co: Co, majority 1.00, 0.99 × 3, 0.98 and minority 1.00, 0.30, 0.18, 0.13, 0.11.", "The electrons with a U may settle in several states, and this is the lowest that a search found in this cell."]}, "run_times": {"relaxation_and_ground_state": ["The learned potential PET-OMat, first guess at the structure, which DFT may not use (16 atoms): 7 s on 4 vCPUs (Intel Xeon).", "r²SCAN+U single point, 16 runs: from 6 s (16 atoms, 32 k-points, light settings) to 19 s (32 atoms, 16 k-points, spin-polarised, light settings) on 4 vCPUs (AMD EPYC), summing to 3.7 min.", "r²SCAN+U search for the lowest filling of the orbitals, 2 runs (spin-polarised, light settings): 10 s (32 atoms, 9 k-points) and 2.5 min (16 atoms, 16 k-points) on 4 vCPUs (AMD EPYC).", "r²SCAN+U relaxation, 4 runs (spin-polarised): from 10 s (16 atoms, 200 k-points, 2 steps) to 19 s (32 atoms, 18 k-points, 8 steps) on 16 vCPUs (AMD EPYC), summing to 61 s.", "r²SCAN+U single point with band energies, 2 runs (32 atoms, 100 k-points, spin-polarised): 16 s (bands at 7 k-points) and 25 s (bands at 25 k-points) on 16 vCPUs (AMD EPYC).", "Together these used 53 vCPU-minutes."]}}